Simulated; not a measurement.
{"material": "amorphous Sb₃₅In₁₇Se₄₈", "family": "infrared chalcogenide glasses", "design": {"base": "Se", "second": "In", "second_percent": 17, "third": "Sb", "third_percent": 35, "fourth": null, "fourth_percent": 0}, "nominal_atomic_percent": {"In": 17.0, "Sb": 35.0, "Se": 48.0}, "method": "One cell of this glass, which learned potentials quenched from the melt and DFT then relaxed. One cell's values scatter about the glass's. The melts were cooled under a load, which was chosen to bring six trial glasses near their measured densities. So fast a quench leaves more disorder than a real glass has, and the composition may really crystallise or unmix. VASP then calculated the cells in r²SCAN+rVV10 at one k-point, without spin. A cell counts as relaxed if no force is over 0.15 eV/Å. A learned potential proposes how the ions follow a strain or a field, and directions in which it slides are pinned. That can leave one cell's modulus a fifth too high. The moduli are Voigt's averages, an upper bound. Neighbours are counted within 0.4 Å of the sum of their covalent radii but not across four-membered rings, and their means are over the atoms. The mean bond length averages each kind of bond's median. The formation energy is from the elements' crystals and molecules, whose runs had their own cutoff and k-meshes, with no correction. The electrons' responses are plain r²SCAN's. The spectrum is of independent electrons on a finer mesh, with the empty bands raised by HSE06's shift. Tauc's line is fitted where α is 100,000 to 400,000 per cm. The index is at 1550 nm, from that spectrum alone. The index leaves out the defects' absorption, below the Tauc gap or under 0.25 eV in r²SCAN. A nearly gapless cell's index can be a fifth from the others'.", "check_against_measurements": {"summary": "Against measurements on chalcogenide films and glasses, this method's mean error, and its root-mean-square error in a change, were: density 3% low and 4% (32 cases, and 1 with no value); Young's modulus 14% low and 20% (32 cases); index 7% high and 11% (18 cases); dielectric constant κ 4% high and 24% (8 cases, and 2 with no value); Tauc gap 22% low and 29% (27 cases). Over amorphous materials of all sorts, they were 1% high and 2% for 50 bond lengths, and 1% high and 13% for 53 coordination numbers. Between like materials the Tauc gap did no better than predicting no change. There were too few cases to judge dielectric constant κ. No formation energy or thermal conductivity was compared.", "properties": {"density": {"bar": "met", "least_change_taken_as_resolved": "10%"}, "Young's modulus": {"bar": "missed, with an error in a change of 20%, against a bar of 13% and 44% for predicting no change", "least_change_taken_as_resolved": "22%"}, "refractive index": {"bar": "missed, with an error in a change of 11%, against a bar of 3.5% and 22% for predicting no change", "least_change_taken_as_resolved": "13%"}, "mean bond length": {"bar": "missed, with an error in a change of 2.7% among films, against a bar of 2% and 22% for predicting no change", "least_change_taken_as_resolved": "4%"}, "mean coordination number": {"bar": "missed, with an error in a change of 13% (15% among films), against a bar of 10% and 69% for predicting no change", "least_change_taken_as_resolved": "17%"}}, "failed": {"Tauc gap, between like materials": "an error in a change of 29%, against a bar of 9% and 24% for predicting no change"}}, "atoms_in_the_cell": {"In": 17, "Sb": 35, "Se": 48}, "density_g_per_cm3": 5.637, "youngs_modulus_gpa": 27.663, "mean_coordination": 3.12, "mean_bond_length_angstrom": 2.736, "formation_energy_ev_per_atom": -0.275, "static_dielectric_constant": 30.165, "refractive_index": 3.907, "tauc_gap_ev": 0.808, "bulk_modulus_gpa": 23.389, "shear_modulus_gpa": 10.616, "electronic_dielectric_constant": 13.112, "hse06_gap_between_levels_at_gamma_ev": 0.992, "failures": [], "structure_from_the_learned_potential": {"cubic_cell_side_angstrom": 14.19, "positions_angstrom": {"In": [[12.17, 0.837, 2.638], [13.283, 2.801, 12.485], [7.159, 4.397, 11.357], [8.188, 3.762, 7.623], [2.441, 3.5, 6.264], [11.504, 1.161, 6.241], [5.666, 10.605, 1.308], [1.521, 9.309, 9.43], [11.584, 5.651, 10.039], [11.616, 13.34, 12.97], [4.768, 11.224, 10.488], [2.546, 7.294, 5.78], [6.052, 5.256, 4.66], [8.652, 8.385, 12.982], [9.859, 2.66, 0.111], [4.497, 0.913, 7.378], [0.762, 13.831, 0.392]], "Sb": [[9.555, 8.07, 3.86], [5.671, 2.567, 13.211], [0.099, 4.987, 3.319], [4.739, 5.707, 8.473], [11.412, 6.581, 1.342], [11.571, 9.125, 8.254], [0.253, 9.024, 1.302], [6.07, 5.131, 0.987], [6.599, 13.318, 7.264], [1.716, 12.96, 7.879], [6.37, 1.163, 1.755], [3.471, 13.205, 14.053], [8.867, 12.277, 4.295], [7.52, 9.391, 7.731], [3.902, 0.696, 11.728], [6.277, 13.456, 4.371], [11.617, 9.435, 1.135], [0.074, 6.219, 0.664], [2.997, 3.684, 13.451], [0.458, 1.205, 8.831], [4.832, 10.928, 4.05], [1.035, 14.154, 4.76], [8.798, 11.977, 10.678], [0.878, 10.09, 3.966], [7.513, 9.84, 4.873], [1.23, 10.305, 13.127], [3.503, 7.224, 12.095], [13.208, 11.931, 7.507], [12.18, 5.845, 6.254], [8.812, 2.736, 3.894], [10.158, 2.076, 10.324], [0.669, 7.844, 11.72], [5.104, 10.914, 7.634], [4.093, 9.99, 13.111], [9.12, 11.978, 1.404]], "Se": [[6.666, 6.668, 12.818], [4.198, 8.173, 9.683], [9.475, 0.646, 12.637], [3.517, 4.72, 11.113], [13.86, 0.317, 12.066], [0.593, 1.431, 2.559], [5.868, 13.593, 10.808], [2.917, 2.335, 8.851], [8.134, 9.401, 1.219], [14.126, 2.227, 6.439], [2.577, 5.049, 4.049], [12.704, 12.722, 1.069], [11.296, 10.01, 3.712], [7.356, 9.91, 11.209], [9.635, 0.619, 1.973], [10.093, 7.463, 6.398], [8.77, 4.571, 1.454], [11.043, 7.302, 13.036], [9.393, 11.219, 8.176], [5.508, 3.478, 6.771], [13.851, 4.533, 10.792], [10.174, 7.845, 10.009], [11.413, 3.063, 4.139], [3.807, 0.844, 1.651], [2.885, 8.555, 3.459], [10.729, 11.07, 12.113], [13.186, 10.674, 9.793], [13.465, 7.217, 4.365], [5.234, 3.376, 2.958], [7.418, 5.854, 9.171], [5.238, 7.194, 6.34], [12.406, 3.084, 0.643], [3.358, 1.306, 5.002], [13.315, 7.041, 8.279], [1.927, 5.621, 7.708], [6.87, 12.795, 0.34], [8.578, 5.02, 5.232], [6.115, 7.053, 2.706], [3.329, 5.838, 0.59], [7.681, 2.037, 9.667], [9.901, 4.207, 11.864], [1.658, 9.591, 6.843], [2.228, 12.195, 3.16], [10.852, 3.892, 8.184], [8.883, 1.367, 6.26], [2.112, 11.919, 10.283], [11.925, 14.0, 8.537], [12.299, 13.374, 4.685]]}}, "structure_relaxed_by_dft": {"cubic_cell_side_angstrom": 14.337, "positions_angstrom": {"In": [[12.293, 0.934, 2.675], [13.242, 2.762, 12.603], [7.167, 4.509, 11.502], [8.479, 3.735, 7.702], [2.592, 3.519, 5.883], [11.529, 1.202, 6.257], [5.772, 10.577, 1.38], [1.523, 9.558, 9.636], [11.565, 5.805, 10.3], [11.69, 13.483, 13.071], [4.891, 11.197, 10.399], [2.451, 7.56, 6.05], [5.976, 5.383, 4.708], [8.715, 8.491, 13.044], [9.825, 2.479, 0.245], [4.175, 0.584, 7.511], [0.689, 13.913, 0.403]], "Sb": [[9.937, 8.019, 4.104], [5.771, 2.614, 13.217], [0.116, 5.07, 3.312], [4.792, 5.64, 8.39], [11.517, 6.685, 1.246], [11.798, 9.214, 8.357], [0.276, 9.074, 1.299], [6.195, 5.032, 1.002], [6.605, 13.538, 7.382], [1.6, 13.247, 8.141], [6.495, 0.882, 2.0], [3.431, 13.521, 13.962], [8.989, 12.191, 4.329], [7.632, 9.494, 7.788], [4.153, 0.776, 11.588], [6.351, 13.346, 4.421], [11.791, 9.553, 1.272], [14.337, 6.246, 0.668], [3.072, 3.773, 13.409], [0.489, 1.479, 8.912], [4.761, 10.882, 4.029], [1.03, 14.242, 4.805], [8.964, 12.099, 10.669], [0.992, 10.128, 3.914], [7.67, 9.67, 4.879], [1.115, 10.544, 13.346], [3.537, 7.526, 12.379], [13.211, 12.219, 7.688], [12.808, 5.895, 6.514], [8.899, 2.895, 3.943], [10.388, 2.272, 10.564], [0.688, 8.102, 11.964], [5.207, 11.058, 7.55], [4.025, 10.657, 13.398], [9.218, 12.058, 1.393]], "Se": [[6.744, 6.764, 12.977], [4.139, 8.499, 9.935], [9.515, 0.63, 12.756], [3.35, 5.186, 11.226], [14.001, 0.297, 12.201], [0.637, 1.341, 2.598], [6.077, 13.596, 10.934], [2.997, 2.384, 9.026], [8.245, 9.481, 1.182], [0.106, 2.101, 6.326], [2.625, 4.761, 3.581], [12.722, 12.889, 1.08], [11.521, 10.082, 3.884], [7.456, 10.073, 11.223], [9.698, 0.601, 2.193], [10.543, 7.325, 6.568], [8.87, 4.55, 1.417], [11.206, 7.578, 13.134], [9.497, 11.363, 8.118], [5.31, 3.612, 6.717], [13.842, 4.673, 11.103], [10.173, 8.019, 9.996], [11.526, 3.152, 4.307], [3.935, 0.672, 1.665], [2.911, 8.413, 3.602], [10.785, 11.189, 12.253], [13.28, 10.978, 9.94], [13.825, 7.313, 4.535], [5.492, 3.318, 3.005], [7.355, 5.782, 9.172], [5.175, 7.37, 6.451], [12.399, 3.061, 0.661], [3.444, 1.116, 5.028], [13.533, 7.172, 8.691], [1.747, 5.471, 7.43], [6.926, 12.896, 0.44], [8.527, 5.149, 5.381], [6.298, 7.017, 2.655], [3.399, 5.798, 0.556], [7.992, 1.981, 9.718], [9.867, 4.399, 12.036], [1.402, 9.782, 7.012], [2.449, 12.145, 3.051], [11.08, 3.934, 8.367], [8.875, 1.404, 6.24], [2.247, 12.172, 10.425], [12.018, 0.024, 8.635], [12.42, 13.584, 4.727]]}}, "run_times": ["melt and quench on a learned NEP in LAMMPS, and an anneal on PET-MAD-S 1.6, 6 runs (100 atoms): 1,117 to 1,815 s each on 4 vCPUs (AMD EPYC).", "r²SCAN+rVV10 relaxation in VASP, 5 runs (100 atoms): 580 to 1,301 s each on 16 vCPUs (AMD EPYC, Intel Xeon).", "r²SCAN response to a field in VASP, 4 runs (100 atoms): 2,221 to 3,414 s each on 16 vCPUs (AMD EPYC).", "r²SCAN+rVV10 force constants in VASP, 4 runs (100 atoms): 540 to 851 s each on 16 vCPUs (AMD EPYC, Intel Xeon).", "r²SCAN+rVV10 elastic constants in VASP, 5 runs (100 atoms): 546 to 1,271 s each on 16 vCPUs (AMD EPYC, Intel Xeon).", "HSE06 levels in VASP, 4 runs (100 atoms): 165 to 295 s each on 16 vCPUs (AMD EPYC, Intel Xeon).", "r²SCAN optical spectrum in VASP, 4 runs (100 atoms): 339 to 803 s each on 16 vCPUs (AMD EPYC, Intel Xeon)."]}